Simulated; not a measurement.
{"series": "Wet etching by HF, with 3 further water molecules: SiH–SiH₃, with SiH₃ or GeH₃ on the centre", "what_changes": "the number of GeH₃ groups on the centre", "about": "These values are gathered from the members' own records, and the series may have further members that aren't given here. A pair of members is compared in the methods that have both. The methods disagree on it if two put it in opposite orders, each by more than any stated margin, and it's otherwise too close to tell if one is within that margin. Signs are counted likewise. A percentage is null where the mean size is within the margin. Agreement between methods doesn't show that they're right.", "quantities": [{"quantity": "the free-energy barrier at 25 °C, in kJ/mol, as the largest rise from the separate reactants, their complex or an intermediate", "methods_and_checks": ["Each cluster is a free molecule, whose name gives the bond that breaks after a dash, or as atoms 1 and 2 of its SMILES, and one step's rate isn't a film's etch rate. The functionals' values are def2-TZVPD single points by PySCF 2.15.1, in SMD water unless another continuum is named, on B3LYP-D4's structures, which a learned potential proposed, and with B3LYP-D4's vibrations. Any CCSD(T) is Psi4 1.11's DLPNO, with MP2's correction to the basis limit and ωB97M-V's solvation. The separate reactants are the cluster alone, and the etchant with its waters, each at 1 mol/L but for water, which is pure. Every method's barrier is along the path whose top is the lowest found by ωB97M-V, though it may start from a minimum beside that path, and every method's highest free energy is on that same path, which needn't be the lowest by the other methods. These calculations missed their check against measurements. ωB97M-V's barriers are 13 kJ/mol (17%) off on average for molecules in water, and order 49 of 53 clearly different pairs rightly, but its differences are about as far off as the measured ones are large. Against films' etch rates it's 27 kJ/mol (30%) off for Si, Ge and their compounds, and 44 (54%) too low for metals' oxides. It orders only 24 of 35 clear pairs of films rightly, and wrongly makes nitride faster than silica in dilute HF, and Ge slower than Si in H₂O₂."], "members": [{"member": "SiH(SiH₃)₂–SiH₃", "note": "Direct.", "ωB97M-V": 119.2, "PBE0-D3(BJ)": 125.9, "r²SCAN-D4": 120.8, "LC-ωPBE-D3(BJ)": 132.0, "CCSD(T)": 135.5, "ωB97M-V in C-PCM": 129.0}, {"member": "SiH(GeH₃)(SiH₃)–SiH₃", "note": "Associative.", "ωB97M-V": 121.0, "PBE0-D3(BJ)": 127.0, "r²SCAN-D4": 122.2, "LC-ωPBE-D3(BJ)": 134.1, "ωB97M-V in C-PCM": 130.5}, {"member": "SiH(GeH₃)₂–SiH₃", "note": "Direct.", "ωB97M-V": 119.0, "PBE0-D3(BJ)": 126.4, "r²SCAN-D4": 122.1, "LC-ωPBE-D3(BJ)": 132.6, "ωB97M-V in C-PCM": 131.9}], "agreement": {"margin": 4.0, "all methods": {"on_each_member's_sign": {"agree": 3, "disagree": 0}, "on_each_pair's_order": {"agree": 0, "disagree": 0, "too_close_to_tell": 3}}, "PBE0-D3(BJ) against ωB97M-V": {"on_each_member's_sign": {"agree": 3, "disagree": 0}, "on_each_pair's_order": {"agree": 0, "disagree": 0, "too_close_to_tell": 3}, "mean_difference": 6.7, "mean_absolute_difference_as_percent_of_the_mean_size": 5.6, "mean_absolute_difference_in_changes_between_members_as_percent_of_their_mean_size": null}, "r²SCAN-D4 against ωB97M-V": {"on_each_member's_sign": {"agree": 3, "disagree": 0}, "on_each_pair's_order": {"agree": 0, "disagree": 0, "too_close_to_tell": 3}, "mean_difference": 1.97, "mean_absolute_difference_as_percent_of_the_mean_size": 1.6, "mean_absolute_difference_in_changes_between_members_as_percent_of_their_mean_size": null}, "LC-ωPBE-D3(BJ) against ωB97M-V": {"on_each_member's_sign": {"agree": 3, "disagree": 0}, "on_each_pair's_order": {"agree": 0, "disagree": 0, "too_close_to_tell": 3}, "mean_difference": 13.2, "mean_absolute_difference_as_percent_of_the_mean_size": 11.0, "mean_absolute_difference_in_changes_between_members_as_percent_of_their_mean_size": null}, "ωB97M-V in C-PCM against ωB97M-V": {"on_each_member's_sign": {"agree": 3, "disagree": 0}, "on_each_pair's_order": {"agree": 0, "disagree": 0, "too_close_to_tell": 3}, "mean_difference": 10.7, "mean_absolute_difference_as_percent_of_the_mean_size": 9.0, "mean_absolute_difference_in_changes_between_members_as_percent_of_their_mean_size": null}}}, {"quantity": "the path's highest free energy above the separate reactants at 25 °C, in kJ/mol", "methods_and_checks": ["Each cluster is a free molecule, whose name gives the bond that breaks after a dash, or as atoms 1 and 2 of its SMILES, and one step's rate isn't a film's etch rate. The functionals' values are def2-TZVPD single points by PySCF 2.15.1, in SMD water unless another continuum is named, on B3LYP-D4's structures, which a learned potential proposed, and with B3LYP-D4's vibrations. Any CCSD(T) is Psi4 1.11's DLPNO, with MP2's correction to the basis limit and ωB97M-V's solvation. The separate reactants are the cluster alone, and the etchant with its waters, each at 1 mol/L but for water, which is pure. Every method's barrier is along the path whose top is the lowest found by ωB97M-V, though it may start from a minimum beside that path, and every method's highest free energy is on that same path, which needn't be the lowest by the other methods. These calculations missed their check against measurements. ωB97M-V's barriers are 13 kJ/mol (17%) off on average for molecules in water, and order 49 of 53 clearly different pairs rightly, but its differences are about as far off as the measured ones are large. Against films' etch rates it's 27 kJ/mol (30%) off for Si, Ge and their compounds, and 44 (54%) too low for metals' oxides. It orders only 24 of 35 clear pairs of films rightly, and wrongly makes nitride faster than silica in dilute HF, and Ge slower than Si in H₂O₂."], "members": [{"member": "SiH(SiH₃)₂–SiH₃", "ωB97M-V": 119.2, "PBE0-D3(BJ)": 125.9, "r²SCAN-D4": 120.8, "LC-ωPBE-D3(BJ)": 132.0, "CCSD(T)": 135.5, "ωB97M-V in C-PCM": 129.0}, {"member": "SiH(GeH₃)(SiH₃)–SiH₃", "ωB97M-V": 121.0, "PBE0-D3(BJ)": 127.0, "r²SCAN-D4": 122.2, "LC-ωPBE-D3(BJ)": 134.1, "ωB97M-V in C-PCM": 130.5}, {"member": "SiH(GeH₃)₂–SiH₃", "ωB97M-V": 119.0, "PBE0-D3(BJ)": 126.4, "r²SCAN-D4": 122.1, "LC-ωPBE-D3(BJ)": 132.6, "ωB97M-V in C-PCM": 131.9}], "agreement": {"margin": 4.0, "all methods": {"on_each_member's_sign": {"agree": 3, "disagree": 0}, "on_each_pair's_order": {"agree": 0, "disagree": 0, "too_close_to_tell": 3}}, "PBE0-D3(BJ) against ωB97M-V": {"on_each_member's_sign": {"agree": 3, "disagree": 0}, "on_each_pair's_order": {"agree": 0, "disagree": 0, "too_close_to_tell": 3}, "mean_difference": 6.7, "mean_absolute_difference_as_percent_of_the_mean_size": 5.6, "mean_absolute_difference_in_changes_between_members_as_percent_of_their_mean_size": null}, "r²SCAN-D4 against ωB97M-V": {"on_each_member's_sign": {"agree": 3, "disagree": 0}, "on_each_pair's_order": {"agree": 0, "disagree": 0, "too_close_to_tell": 3}, "mean_difference": 1.97, "mean_absolute_difference_as_percent_of_the_mean_size": 1.6, "mean_absolute_difference_in_changes_between_members_as_percent_of_their_mean_size": null}, "LC-ωPBE-D3(BJ) against ωB97M-V": {"on_each_member's_sign": {"agree": 3, "disagree": 0}, "on_each_pair's_order": {"agree": 0, "disagree": 0, "too_close_to_tell": 3}, "mean_difference": 13.2, "mean_absolute_difference_as_percent_of_the_mean_size": 11.0, "mean_absolute_difference_in_changes_between_members_as_percent_of_their_mean_size": null}, "ωB97M-V in C-PCM against ωB97M-V": {"on_each_member's_sign": {"agree": 3, "disagree": 0}, "on_each_pair's_order": {"agree": 0, "disagree": 0, "too_close_to_tell": 3}, "mean_difference": 10.7, "mean_absolute_difference_as_percent_of_the_mean_size": 9.0, "mean_absolute_difference_in_changes_between_members_as_percent_of_their_mean_size": null}}}, {"quantity": "the free energy of the whole reaction with the neutral reagent, between separate molecules with no explicit water at 25 °C, in kJ/mol", "methods_and_checks": ["Each cluster is a free molecule, whose name gives the bond that breaks after a dash, or as atoms 1 and 2 of its SMILES, and one step's rate isn't a film's etch rate. The functionals' values are def2-TZVPD single points by PySCF 2.15.1, in SMD water unless another continuum is named, on B3LYP-D4's structures, which a learned potential proposed, and with B3LYP-D4's vibrations. Any CCSD(T) is Psi4 1.11's DLPNO, with MP2's correction to the basis limit and ωB97M-V's solvation. The separate reactants are the cluster alone, and the etchant with its waters, each at 1 mol/L but for water, which is pure.", "Against eight measured equilibria, ωB97M-V's net reactions are 28 kJ/mol (109%) too favourable for the four in which HF replaces a borate's OH, and 6 (47%) off on average for the rest.", "Against the NBS tables (Wagman et al., J. Phys. Chem. Ref. Data 11, Suppl. 2, 1982), ωB97M-V in SMD hydrates a lone HF 14 kJ/mol (43%) too weakly, and a water 4 kJ/mol (16%) too strongly, which by itself makes the side with HF too high."], "members": [{"member": "SiH(SiH₃)₂–SiH₃", "ωB97M-V": -92.4, "PBE0-D3(BJ)": -68.5, "r²SCAN-D4": -85.0, "LC-ωPBE-D3(BJ)": -76.4, "CCSD(T)": -84.6, "ωB97M-V in C-PCM": -93.7}, {"member": "SiH(GeH₃)(SiH₃)–SiH₃", "ωB97M-V": -94.2, "PBE0-D3(BJ)": -70.1, "r²SCAN-D4": -86.8, "LC-ωPBE-D3(BJ)": -78.1, "CCSD(T)": -86.5, "ωB97M-V in C-PCM": -94.7}, {"member": "SiH(GeH₃)₂–SiH₃", "ωB97M-V": -96.5, "PBE0-D3(BJ)": -72.3, "r²SCAN-D4": -89.3, "LC-ωPBE-D3(BJ)": -80.3, "CCSD(T)": -88.9, "ωB97M-V in C-PCM": -96.4}], "agreement": {"margin": 4.0, "all methods": {"on_each_member's_sign": {"agree": 3, "disagree": 0}, "on_each_pair's_order": {"agree": 0, "disagree": 0, "too_close_to_tell": 3}}, "PBE0-D3(BJ) against ωB97M-V": {"on_each_member's_sign": {"agree": 3, "disagree": 0}, "on_each_pair's_order": {"agree": 0, "disagree": 0, "too_close_to_tell": 3}, "mean_difference": 24.1, "mean_absolute_difference_as_percent_of_the_mean_size": 25.5, "mean_absolute_difference_in_changes_between_members_as_percent_of_their_mean_size": null}, "r²SCAN-D4 against ωB97M-V": {"on_each_member's_sign": {"agree": 3, "disagree": 0}, "on_each_pair's_order": {"agree": 1, "disagree": 0, "too_close_to_tell": 2}, "mean_difference": 7.33, "mean_absolute_difference_as_percent_of_the_mean_size": 7.8, "mean_absolute_difference_in_changes_between_members_as_percent_of_their_mean_size": null}, "LC-ωPBE-D3(BJ) against ωB97M-V": {"on_each_member's_sign": {"agree": 3, "disagree": 0}, "on_each_pair's_order": {"agree": 0, "disagree": 0, "too_close_to_tell": 3}, "mean_difference": 16.1, "mean_absolute_difference_as_percent_of_the_mean_size": 17.1, "mean_absolute_difference_in_changes_between_members_as_percent_of_their_mean_size": null}, "CCSD(T) against ωB97M-V": {"on_each_member's_sign": {"agree": 3, "disagree": 0}, "on_each_pair's_order": {"agree": 1, "disagree": 0, "too_close_to_tell": 2}, "mean_difference": 7.7, "mean_absolute_difference_as_percent_of_the_mean_size": 8.2, "mean_absolute_difference_in_changes_between_members_as_percent_of_their_mean_size": null}, "ωB97M-V in C-PCM against ωB97M-V": {"on_each_member's_sign": {"agree": 3, "disagree": 0}, "on_each_pair's_order": {"agree": 0, "disagree": 0, "too_close_to_tell": 3}, "mean_difference": -0.567, "mean_absolute_difference_as_percent_of_the_mean_size": 0.7, "mean_absolute_difference_in_changes_between_members_as_percent_of_their_mean_size": null}}}]}